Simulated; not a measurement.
{"material": "amorphous SiO₂/largely crystalline HfO₂ with an oxide layer of 50% Ag and 50% Dy", "family": "dipole layers between amorphous silica and largely crystalline hafnia", "design": {"dopant": "Ag", "codopant": "Dy", "share": 50}, "added_cations_1e14_per_cm2": {"Ag": 3.63, "Dy": 3.63}, "method": "Learned potentials made this structure. NEP89 quenched the two films, and PET-MAD relaxed them, and then, with every mass set to 25 u, melted the middle of the stack at 5000 K, held it at 3200 K for 4.5 ps, cooled it to 1400 K in 9 ps and then to 100 K, and relaxed it. r²SCAN in our DFT code at 500 eV (PAW, Γ point, dipole correction) then relaxed it for up to 12 steps, towards 0.12 eV/Å. Atoms tagged 0 stayed where the potentials put them, and those tagged 2 moved as one body. The undoped stacks' and crystalline oxides' values were calculated beforehand in our DFT code, with the same PAW files. A threshold shift is the vacuum step of a blank, which is the same stack with a layer of HfO₂, less this stack's. The learned potential is poor for open 4f shells, so it melted Y in place of Dy, and only the DFT relaxation tells the two apart. There Dy is trivalent, with its 4f electrons held in the core, so their levels are left out of the gap.", "check_against_measurements": "This method missed its check: for six elements, differences between mean shifts were 0.32 V off, where 0.25 was allowed and predicting no change gives 0.44. That supports a large change's direction, and not its size. The other quantities are unchecked. No measured shift was compared for Ag. Measured with Dy alone, in other stacks: about −0.25 V from a 1 nm cap, of which an unknown share reached the interface (Van Elshocht et al., Journal of Vacuum Science and Technology B 27, 209, 2009).", "limits": "There is no silicon channel, gate metal or fixed charge, and the layer was put at the interface by hand. The potentials have no explicit long-range electrostatics. PET-MAD's energies favour large dipoles more than r²SCAN's do, so it probably exaggerates differences between layers. The slab's free faces can set its gap. The melt's height is fixed by an assumed volume for each oxide, which the added thickness mostly repeats.", "note": "This is one small glass. Its step scatters from glass to glass by 0.6 to 1.2 V, depending on the layer, so only the mean of many is a prediction. A state's shares are as our DFT code divides it among the atoms, and another division would give other shares.", "caution": "Some of these results are doubtful; see the notes after them.", "zero_of_the_shifts": "The blank only adds HfO₂ to HfO₂, which should shift nothing, yet its vacuum step lies 0.26 ± 0.05 V from that of the stack with no layer, for an unknown cause. So the zero of these shifts is unsure by about that much, and those from the blank were mostly more negative than the measured ones.", "threshold_shift_of_all_cells_V": {"mean": -0.834, "standard_error": 0.084, "cells": 120, "mean_from_the_stack_with_no_layer": -0.566}, "r2SCAN": {"vacuum_step_hafnia_less_silica_eV": -0.781, "slab_gap_eV": 2.921, "highest_filled_state_shares": {"O": 0.48, "Si": 0.01, "Hf": 0.01, "Ag": 0.49, "Dy": 0.0}, "lowest_empty_state_shares": {"O": 0.42, "Si": 0.02, "Hf": 0.05, "Ag": 0.48, "Dy": 0.03}, "threshold_shift_V": -0.879, "largest_force_left_eV_per_angstrom": 0.079, "dopants": {"Ag": {"effective_coordination_number": 3.06, "oxygen_bond_angstrom": 2.291, "share_of_its_oxygens_on_Si": 0.5, "share_of_its_oxygens_on_Hf": 0.67}, "Dy": {"effective_coordination_number": 5.33, "oxygen_bond_angstrom": 2.273, "share_of_its_oxygens_on_Si": 0.33, "share_of_its_oxygens_on_Hf": 0.72}}, "Si_O_Si_bridges": 44, "oxygens_on_one_Si": 8, "O_O_bonds": 0}, "structure_from_the_learned_potentials": {"cell_angstrom": [10.5, 10.5, 29.0], "elements": "O O O O O O Si O O O O Si O Si O O O O O O Si Si O O O Si O O Si Si O O Si O O O Si Si O O O Si O Si O Si O O O O O Si Si Si O O Si Si O Si O Si O Si O O O Si O O O Si O Hf Hf O O Hf O Hf Hf O O Hf O O Hf O O O O O Hf Hf Hf O O O O O O Hf O Hf O O O Hf O Hf O Hf Hf Hf O O Hf O O O O O O Hf O O O O O O O O Hf O O O Hf Hf O O Hf Hf O O Ag O Dy Ag O O Dy O O O Dy Ag Dy O O Ag", "tags": "0111001010010010101010111001010000101100101101000110011100100100110111011222112211222222211111112221222212221112211111212111122211211221212221111111111111111111", "positions_angstrom": [[5.513, 0.102, 5.632], [9.646, 0.571, 9.846], [10.365, 4.522, 14.619], [5.84, 6.989, 10.649], [1.048, 9.253, 6.395], [4.401, 6.578, 8.52], [4.358, 3.4, 9.803], [0.268, 1.223, 5.591], [5.986, 0.536, 12.665], [9.171, 1.807, 7.577], [7.974, 6.078, 5.462], [3.337, 1.948, 14.317], [6.774, 4.021, 6.441], [9.333, 6.546, 8.204], [7.86, 1.826, 11.319], [2.059, 8.61, 8.709], [8.634, 9.88, 12.126], [5.366, 3.629, 8.522], [9.588, 6.505, 9.836], [2.837, 3.448, 9.082], [4.989, 7.735, 9.508], [8.251, 4.642, 6.241], [2.15, 4.937, 13.102], [7.066, 5.459, 12.354], [4.014, 4.408, 11.052], [6.03, 10.327, 8.646], [4.247, 4.987, 6.478], [6.421, 0.056, 10.152], [10.263, 1.562, 8.729], [2.245, 8.806, 10.294], [8.074, 7.434, 7.65], [4.642, 2.486, 6.223], [9.298, 1.867, 5.957], [9.106, 3.44, 5.519], [2.226, 1.042, 13.391], [2.879, 0.58, 6.131], [6.277, 1.217, 11.277], [0.777, 5.56, 13.755], [4.71, 0.629, 8.105], [7.489, 8.835, 5.536], [2.443, 2.258, 15.64], [4.408, 0.924, 6.515], [10.39, 6.027, 12.416], [1.508, 1.081, 11.916], [7.22, 0.104, 7.592], [3.672, 4.594, 12.643], [5.75, 8.758, 8.409], [9.016, 5.047, 7.63], [2.831, 7.26, 6.575], [1.94, 2.49, 11.247], [1.931, 10.251, 11.036], [1.318, 0.357, 6.511], [1.547, 7.996, 7.302], [1.544, 3.532, 10.045], [3.962, 3.214, 13.497], [1.23, 5.065, 10.41], [7.268, 7.373, 6.216], [4.265, 6.544, 6.898], [10.424, 1.214, 12.213], [5.257, 3.793, 6.91], [1.049, 0.831, 8.048], [5.931, 6.574, 12.257], [5.643, 7.14, 6.256], [7.098, 10.354, 5.98], [5.157, 2.233, 10.652], [3.85, 8.534, 10.436], [0.276, 7.023, 7.584], [9.107, 0.684, 11.382], [1.29, 7.676, 10.969], [0.18, 2.978, 9.378], [8.124, 0.929, 5.319], [0.354, 6.344, 10.892], [4.723, 2.079, 17.309], [0.487, 2.012, 23.251], [0.487, 7.267, 23.249], [5.74, 3.165, 23.672], [7.146, 7.829, 17.901], [0.022, 3.923, 16.644], [9.241, 8.416, 23.674], [9.238, 9.852, 22.145], [1.048, 1.297, 19.488], [9.42, 1.302, 19.214], [2.232, 8.414, 23.675], [7.487, 7.268, 23.254], [7.487, 0.762, 21.664], [3.986, 0.762, 21.662], [2.237, 4.601, 22.152], [5.738, 8.416, 23.681], [9.238, 5.974, 23.622], [3.524, 7.364, 18.121], [6.106, 2.55, 19.816], [1.903, 8.799, 16.216], [5.475, 0.377, 16.426], [2.398, 9.107, 18.206], [8.07, 2.791, 19.514], [5.227, 5.956, 15.917], [7.491, 3.489, 21.858], [3.987, 6.014, 21.667], [0.49, 6.005, 21.669], [9.638, 9.856, 16.314], [0.489, 3.479, 21.86], [3.987, 7.264, 23.253], [5.734, 0.724, 23.619], [2.236, 9.849, 22.144], [5.694, 9.019, 15.557], [0.487, 8.729, 21.851], [2.24, 5.972, 23.624], [5.739, 4.605, 22.148], [0.957, 2.974, 18.221], [4.969, 0.977, 19.342], [6.8, 0.638, 18.014], [5.737, 9.853, 22.15], [9.241, 4.603, 22.151], [7.042, 7.733, 19.839], [9.922, 5.642, 17.527], [9.008, 7.383, 19.926], [2.983, 3.103, 17.596], [5.841, 9.622, 20.093], [2.235, 3.161, 23.68], [10.049, 2.005, 16.002], [3.988, 3.487, 21.863], [9.21, 4.412, 20.038], [2.034, 5.216, 19.984], [3.841, 5.965, 19.464], [4.144, 4.612, 18.113], [9.236, 0.722, 23.618], [3.988, 8.736, 21.864], [0.487, 0.755, 21.666], [0.848, 7.693, 18.465], [8.218, 3.124, 17.559], [7.486, 6.015, 21.67], [1.941, 4.686, 16.546], [8.566, 0.971, 16.96], [9.238, 3.164, 23.677], [5.735, 5.974, 23.622], [4.179, 10.117, 17.887], [7.488, 2.018, 23.247], [10.492, 6.151, 19.476], [7.486, 8.736, 21.863], [2.236, 0.72, 23.616], [3.986, 2.014, 23.248], [6.575, 7.381, 16.118], [2.07, 10.002, 20.032], [1.298, 0.347, 17.783], [8.014, 4.096, 11.006], [1.164, 6.776, 14.747], [1.019, 0.376, 15.672], [6.316, 4.203, 16.967], [7.294, 0.735, 15.436], [3.044, 1.977, 19.347], [10.271, 7.704, 16.416], [4.537, 5.93, 12.948], [4.367, 0.817, 14.759], [8.316, 7.562, 15.183], [7.342, 9.624, 13.812], [8.3, 5.473, 14.148], [3.093, 6.466, 16.109], [6.157, 7.908, 13.123], [5.791, 6.217, 19.844], [4.331, 9.414, 13.171]]}, "structure_after_r2SCAN": {"cell_angstrom": [10.5, 10.5, 29.0], "elements": "O O O O O O Si O O O O Si O Si O O O O O O Si Si O O O Si O O Si Si O O Si O O O Si Si O O O Si O Si O Si O O O O O Si Si Si O O Si Si O Si O Si O Si O O O Si O O O Si O Hf Hf O O Hf O Hf Hf O O Hf O O Hf O O O O O Hf Hf Hf O O O O O O Hf O Hf O O O Hf O Hf O Hf Hf Hf O O Hf O O O O O O Hf O O O O O O O O Hf O O O Hf Hf O O Hf Hf O O Ag O Dy Ag O O Dy O O O Dy Ag Dy O O Ag", "tags": "0111001010010010101010111001010000101100101101000110011100100100110111011222112211222222211111112221222212221112211111212111122211211221212221111111111111111111", "positions_angstrom": [[5.513, 0.102, 5.632], [9.665, 0.563, 9.832], [10.424, 4.716, 14.515], [5.896, 7.041, 10.638], [1.048, 9.253, 6.395], [4.401, 6.578, 8.52], [4.357, 3.443, 9.793], [0.268, 1.223, 5.591], [6.037, 0.607, 12.657], [9.171, 1.807, 7.577], [7.974, 6.078, 5.462], [3.381, 2.17, 14.201], [6.774, 4.021, 6.441], [9.333, 6.546, 8.204], [7.89, 1.847, 11.288], [2.059, 8.61, 8.709], [8.69, 9.883, 12.065], [5.366, 3.629, 8.522], [9.576, 6.598, 9.813], [2.837, 3.448, 9.082], [4.998, 7.74, 9.504], [8.251, 4.642, 6.241], [2.172, 5.13, 12.987], [7.172, 5.742, 12.517], [4.056, 4.54, 10.969], [6.03, 10.327, 8.646], [4.247, 4.987, 6.478], [6.422, 0.098, 10.14], [10.263, 1.562, 8.729], [2.267, 8.848, 10.283], [8.074, 7.434, 7.65], [4.642, 2.486, 6.223], [9.298, 1.867, 5.957], [9.106, 3.44, 5.519], [2.289, 1.188, 13.316], [2.879, 0.58, 6.131], [6.281, 1.258, 11.258], [0.797, 5.758, 13.635], [4.71, 0.629, 8.105], [7.489, 8.835, 5.536], [2.486, 2.552, 15.489], [4.408, 0.924, 6.515], [10.353, 6.124, 12.335], [1.538, 1.158, 11.864], [7.22, 0.104, 7.592], [3.693, 4.782, 12.542], [5.75, 8.758, 8.409], [9.016, 5.047, 7.63], [2.831, 7.26, 6.575], [1.919, 2.591, 11.229], [1.967, 10.318, 11.0], [1.318, 0.357, 6.511], [1.547, 7.996, 7.302], [1.52, 3.592, 9.998], [4.019, 3.408, 13.372], [1.213, 5.135, 10.317], [7.268, 7.373, 6.216], [4.265, 6.544, 6.898], [10.455, 1.244, 12.195], [5.257, 3.793, 6.91], [1.049, 0.831, 8.048], [5.972, 6.764, 12.27], [5.643, 7.14, 6.256], [7.098, 10.354, 5.98], [5.142, 2.281, 10.669], [3.865, 8.555, 10.415], [0.276, 7.023, 7.584], [9.142, 0.702, 11.358], [1.306, 7.734, 10.963], [0.18, 2.987, 9.347], [8.124, 0.929, 5.319], [0.346, 6.419, 10.83], [4.866, 2.452, 17.051], [0.688, 2.465, 23.01], [0.688, 7.72, 23.008], [5.941, 3.618, 23.432], [7.357, 8.178, 17.746], [0.124, 4.209, 16.52], [9.442, 8.87, 23.433], [9.439, 10.305, 21.904], [1.201, 1.625, 19.25], [9.556, 1.625, 19.005], [2.433, 8.868, 23.434], [7.688, 7.721, 23.013], [7.688, 1.216, 21.424], [4.188, 1.216, 21.422], [2.438, 5.054, 21.912], [5.939, 8.869, 23.441], [9.439, 6.427, 23.382], [3.699, 7.71, 17.841], [6.264, 2.944, 19.602], [2.034, 9.099, 15.96], [5.603, 0.71, 16.253], [2.548, 9.455, 17.958], [8.228, 3.148, 19.349], [5.302, 6.226, 15.757], [7.692, 3.942, 21.617], [4.188, 6.467, 21.426], [0.691, 6.458, 21.429], [9.714, 10.137, 16.084], [0.69, 3.933, 21.619], [4.188, 7.718, 23.013], [5.935, 1.178, 23.378], [2.437, 10.303, 21.903], [5.798, 9.29, 15.485], [0.688, 9.182, 21.61], [2.441, 6.425, 23.383], [5.94, 5.058, 21.907], [1.104, 3.317, 18.053], [5.124, 1.357, 19.151], [6.921, 1.016, 17.837], [5.938, 10.306, 21.909], [9.442, 5.056, 21.911], [7.279, 8.079, 19.682], [10.065, 5.982, 17.323], [9.24, 7.771, 19.713], [3.143, 3.468, 17.402], [6.028, 10.035, 19.878], [2.436, 3.615, 23.44], [10.152, 2.292, 15.862], [4.189, 3.941, 21.622], [9.396, 4.792, 19.807], [2.22, 5.643, 19.736], [4.046, 6.348, 19.219], [4.341, 4.91, 17.994], [9.437, 1.175, 23.377], [4.189, 9.189, 21.624], [0.688, 1.209, 21.425], [1.017, 8.035, 18.202], [8.374, 3.486, 17.379], [7.687, 6.468, 21.429], [2.083, 5.029, 16.368], [8.682, 1.265, 16.787], [9.439, 3.617, 23.437], [5.936, 6.427, 23.381], [4.318, 10.484, 17.709], [7.689, 2.472, 23.006], [10.705, 6.508, 19.251], [7.688, 9.19, 21.622], [2.437, 1.173, 23.375], [4.187, 2.468, 23.008], [6.652, 7.645, 16.038], [2.257, 10.355, 19.791], [1.408, 0.652, 17.551], [7.735, 3.903, 11.863], [1.173, 7.025, 14.562], [1.082, 0.657, 15.45], [6.49, 4.545, 16.696], [7.413, 1.01, 15.26], [3.188, 2.319, 19.116], [10.361, 7.996, 16.215], [4.557, 6.103, 12.872], [4.416, 1.057, 14.643], [8.351, 7.815, 15.032], [7.462, 9.748, 13.799], [8.238, 5.485, 14.448], [3.159, 6.826, 15.854], [6.125, 8.137, 13.073], [5.998, 6.571, 19.622], [4.313, 9.571, 13.258]]}, "notes_on_the_results": {"known_limit": "Where our DFT code holds a lanthanide's 4f shell in the core, it uses pslibrary's PAW files with an added f projector. That projector was set by agreement with VASP, so a repeat in VASP isn't wholly independent. "}, "run_times": ["melt and quench of 2 cells with the learned potential PET-MAD, 64 runs (160 atoms): 2,062 to 4,887 s each on 4 vCPUs (AMD EPYC, Intel Xeon).", "r²SCAN relaxation in our DFT code, 120 runs (160 atoms): 135 to 909 s each on 16 vCPUs (AMD EPYC, Intel Xeon).", "HSE06 single point in our DFT code, 3 runs (160 atoms): 547 to 818 s each on 16 vCPUs (AMD EPYC)."]}